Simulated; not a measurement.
{"series": "Ions by the loss of Cl from CClₙI, in the gas", "what_changes": "the number of Cl ligands, n", "about": "These values are gathered from the members' own records, and the series may have further members that aren't given here. A pair of members is compared in the methods that have both. The methods disagree on it if two put it in opposite orders, each by more than any stated margin, and it's otherwise too close to tell if one is within that margin. Signs are counted likewise. A percentage is null where the mean size is within the margin. Agreement between methods doesn't show that they're right.", "quantities": [{"quantity": "the threshold at 0 K of dissociative attachment, with the electron on what is lost, in eV", "methods_and_checks": ["A threshold is the least energy that an electron has to bring for the parts at rest, with no barrier or resonance calculated, and a negative one means that the step gives out energy. Single points in PySCF, in a triple-zeta basis with diffuse functions (quadruple zeta for CCSD(T)), on ωB97X-D3(BJ) structures, with a shared spin–orbit shift and, unless the value is vertical, zero-point energy. A member may never have been made. Each ion has the lowest form that any start reached. Other isomers weren't searched for, and may lie lower. Thresholds of attachment aren't checked against measurements."], "members": [{"member": "e⁻ + CClI → CI + Cl⁻", "ωB97M-V": -0.13, "PBE0-D3(BJ)": -0.07, "r²SCAN-D4": -0.13, "B2GP-PLYP-D3(BJ)": -0.19, "CCSD(T)": -0.2}, {"member": "e⁻ + CCl2I → CClI + Cl⁻", "ωB97M-V": -0.55, "PBE0-D3(BJ)": -0.3, "r²SCAN-D4": -0.42, "B2GP-PLYP-D3(BJ)": -0.48, "CCSD(T)": -0.63}, {"member": "e⁻ + CCl3I → CCl2I + Cl⁻", "ωB97M-V": -0.69, "PBE0-D3(BJ)": -0.77, "r²SCAN-D4": -0.9, "B2GP-PLYP-D3(BJ)": -0.72, "CCSD(T)": -0.66}], "agreement": {"margin": 0.05, "all methods": {"on_each_member's_sign": {"agree": 3, "disagree": 0}, "on_each_pair's_order": {"agree": 2, "disagree": 0, "too_close_to_tell": 1}}, "PBE0-D3(BJ) against ωB97M-V": {"on_each_member's_sign": {"agree": 3, "disagree": 0}, "on_each_pair's_order": {"agree": 3, "disagree": 0}, "mean_difference": 0.0767, "mean_absolute_difference_as_percent_of_the_mean_size": 28.5, "mean_absolute_difference_in_changes_between_members_as_percent_of_their_mean_size": 58.9}, "r²SCAN-D4 against ωB97M-V": {"on_each_member's_sign": {"agree": 3, "disagree": 0}, "on_each_pair's_order": {"agree": 3, "disagree": 0}, "mean_difference": -0.0267, "mean_absolute_difference_as_percent_of_the_mean_size": 24.8, "mean_absolute_difference_in_changes_between_members_as_percent_of_their_mean_size": 60.7}, "B2GP-PLYP-D3(BJ) against ωB97M-V": {"on_each_member's_sign": {"agree": 3, "disagree": 0}, "on_each_pair's_order": {"agree": 3, "disagree": 0}, "mean_difference": -0.00667, "mean_absolute_difference_as_percent_of_the_mean_size": 11.7, "mean_absolute_difference_in_changes_between_members_as_percent_of_their_mean_size": 23.2}, "CCSD(T) against ωB97M-V": {"on_each_member's_sign": {"agree": 3, "disagree": 0}, "on_each_pair's_order": {"agree": 2, "disagree": 0, "too_close_to_tell": 1}, "mean_difference": -0.04, "mean_absolute_difference_as_percent_of_the_mean_size": 13.1, "mean_absolute_difference_in_changes_between_members_as_percent_of_their_mean_size": 19.6}}}, {"quantity": "the threshold at 0 K of dissociative ionisation, in eV", "methods_and_checks": ["A threshold is the least energy that an electron has to bring for the parts at rest, with no barrier or resonance calculated, and a negative one means that the step gives out energy. Single points in PySCF, in a triple-zeta basis with diffuse functions (quadruple zeta for CCSD(T)), on ωB97X-D3(BJ) structures, with a shared spin–orbit shift and, unless the value is vertical, zero-point energy. A member may never have been made. Each ion has the lowest form that any start reached. Other isomers weren't searched for, and may lie lower. The check that follows covers only the members that are marked as within it. On 16 measured thresholds of dissociative ionisation (of halomethanes, three hydrides and three carbonyls), ωB97M-V is off by a mean of 0.25 eV (2.1%), which passes the limit of 3% that was set beforehand, as do its trends."], "members": [{"member": "e⁻ + CClI → CI⁺ + Cl + 2 e⁻", "note": "It's within the check.", "ωB97M-V": 12.01, "PBE0-D3(BJ)": 12.17, "r²SCAN-D4": 12.16, "B2GP-PLYP-D3(BJ)": 11.79, "CCSD(T)": 11.71}, {"member": "e⁻ + CCl2I → CClI⁺ + Cl + 2 e⁻", "ωB97M-V": 11.63, "PBE0-D3(BJ)": 11.64, "r²SCAN-D4": 11.52, "B2GP-PLYP-D3(BJ)": 11.46, "CCSD(T)": 11.5}, {"member": "e⁻ + CCl3I → CCl2I⁺ + Cl + 2 e⁻", "note": "It's within the check.", "ωB97M-V": 10.68, "PBE0-D3(BJ)": 10.59, "r²SCAN-D4": 10.47, "B2GP-PLYP-D3(BJ)": 10.54, "CCSD(T)": 10.67}], "agreement": {"margin": 0.05, "all methods": {"on_each_member's_sign": {"agree": 3, "disagree": 0}, "on_each_pair's_order": {"agree": 3, "disagree": 0}}, "PBE0-D3(BJ) against ωB97M-V": {"on_each_member's_sign": {"agree": 3, "disagree": 0}, "on_each_pair's_order": {"agree": 3, "disagree": 0}, "mean_difference": 0.0267, "mean_absolute_difference_as_percent_of_the_mean_size": 0.8, "mean_absolute_difference_in_changes_between_members_as_percent_of_their_mean_size": 18.8}, "r²SCAN-D4 against ωB97M-V": {"on_each_member's_sign": {"agree": 3, "disagree": 0}, "on_each_pair's_order": {"agree": 3, "disagree": 0}, "mean_difference": -0.0567, "mean_absolute_difference_as_percent_of_the_mean_size": 1.4, "mean_absolute_difference_in_changes_between_members_as_percent_of_their_mean_size": 27.1}, "B2GP-PLYP-D3(BJ) against ωB97M-V": {"on_each_member's_sign": {"agree": 3, "disagree": 0}, "on_each_pair's_order": {"agree": 3, "disagree": 0}, "mean_difference": -0.177, "mean_absolute_difference_as_percent_of_the_mean_size": 1.5, "mean_absolute_difference_in_changes_between_members_as_percent_of_their_mean_size": 6.0}, "CCSD(T) against ωB97M-V": {"on_each_member's_sign": {"agree": 3, "disagree": 0}, "on_each_pair's_order": {"agree": 3, "disagree": 0}, "mean_difference": -0.147, "mean_absolute_difference_as_percent_of_the_mean_size": 1.3, "mean_absolute_difference_in_changes_between_members_as_percent_of_their_mean_size": 21.8}}}, {"quantity": "the threshold at 0 K of dissociative attachment, with the electron on what remains, in eV", "methods_and_checks": ["A threshold is the least energy that an electron has to bring for the parts at rest, with no barrier or resonance calculated, and a negative one means that the step gives out energy. Single points in PySCF, in a triple-zeta basis with diffuse functions (quadruple zeta for CCSD(T)), on ωB97X-D3(BJ) structures, with a shared spin–orbit shift and, unless the value is vertical, zero-point energy. A member may never have been made. Each ion has the lowest form that any start reached. Other isomers weren't searched for, and may lie lower. Thresholds of attachment aren't checked against measurements."], "members": [{"member": "e⁻ + CClI → CI⁻ + Cl", "ωB97M-V": 1.7, "PBE0-D3(BJ)": 1.64, "r²SCAN-D4": 1.57, "B2GP-PLYP-D3(BJ)": 1.61, "CCSD(T)": 1.63}, {"member": "e⁻ + CCl2I → CClI⁻ + Cl", "ωB97M-V": 1.11, "PBE0-D3(BJ)": 1.17, "r²SCAN-D4": 1.03, "B2GP-PLYP-D3(BJ)": 1.06, "CCSD(T)": 0.97}, {"member": "e⁻ + CCl3I → CCl2I⁻ + Cl", "ωB97M-V": 0.75, "PBE0-D3(BJ)": 0.74, "r²SCAN-D4": 0.56, "B2GP-PLYP-D3(BJ)": 0.69, "CCSD(T)": 0.63}], "agreement": {"margin": 0.05, "all methods": {"on_each_member's_sign": {"agree": 3, "disagree": 0}, "on_each_pair's_order": {"agree": 3, "disagree": 0}}, "PBE0-D3(BJ) against ωB97M-V": {"on_each_member's_sign": {"agree": 3, "disagree": 0}, "on_each_pair's_order": {"agree": 3, "disagree": 0}, "mean_difference": -0.00333, "mean_absolute_difference_as_percent_of_the_mean_size": 3.7, "mean_absolute_difference_in_changes_between_members_as_percent_of_their_mean_size": 12.6}, "r²SCAN-D4 against ωB97M-V": {"on_each_member's_sign": {"agree": 3, "disagree": 0}, "on_each_pair's_order": {"agree": 3, "disagree": 0}, "mean_difference": -0.133, "mean_absolute_difference_as_percent_of_the_mean_size": 11.2, "mean_absolute_difference_in_changes_between_members_as_percent_of_their_mean_size": 11.6}, "B2GP-PLYP-D3(BJ) against ωB97M-V": {"on_each_member's_sign": {"agree": 3, "disagree": 0}, "on_each_pair's_order": {"agree": 3, "disagree": 0}, "mean_difference": -0.0667, "mean_absolute_difference_as_percent_of_the_mean_size": 5.6, "mean_absolute_difference_in_changes_between_members_as_percent_of_their_mean_size": 4.2}, "CCSD(T) against ωB97M-V": {"on_each_member's_sign": {"agree": 3, "disagree": 0}, "on_each_pair's_order": {"agree": 3, "disagree": 0}, "mean_difference": -0.11, "mean_absolute_difference_as_percent_of_the_mean_size": 9.3, "mean_absolute_difference_in_changes_between_members_as_percent_of_their_mean_size": 7.4}}}]}